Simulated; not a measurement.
{"formula": "CsPb3Cl7", "space_group": "C2/m", "property": "effective masses", "method": {"name": "r²SCAN+rVV10 without spin–orbit coupling or phonons, as the bare bands' conductivity masses, averaged over each edge's carriers at 300 K", "program": "The DFT code and BoltzTraP2 26.3.1", "known_error": "Without spin–orbit coupling, masses in compounds of Tl, Pb, Bi, Po or At can be far off, and in our tests on two lead chalcogenides were about four times the measured ones or more."}, "notes": ["A carrier's mass is the harmonic mean over directions.", "The distance to the next band is the least at one k-point, among the states within 0.1 eV of the edge.", "Spin–orbit coupling on its heavy atoms can change the masses markedly.", "Coordinates of k are in the reciprocal axes of the conventional cell.", "The remaining notes are on the crystal's structure and ground state.", "Without spin–orbit coupling, the gap in r²SCAN+rVV10 of a halide of Tl or Pb is typically about 10% too narrow.", "With spin–orbit coupling a gap in r²SCAN+rVV10 is usually too narrow, so it needn't be nearer the real one than the gap without."], "caution": "Some of these results are doubtful; see the notes after them.", "structure": {"cell": {"a": 8.958, "b": 10.539, "c": 7.189, "beta": 104.72}, "sites": [["Cs", "2a", 0, 0, 0], ["Pb", "2b", 0, 0.5, 0], ["Pb", "4h", 0, 0.2705, 0.5], ["Cl", "2c", 0, 0, 0.5], ["Cl", "4i", 0.3496, 0, 0.3043], ["Cl", "8j", 0.185, 0.2981, 0.2206]], "relaxed_in": "r²SCAN+rVV10", "starting_structure": "a calculated one from the Alexandria database"}, "values": {"electron_mass_mₑ": 0.54, "electron_masses_by_direction_mₑ": {"at 4° from [101]": 0.31, "along b": 0.48, "at 17° from [10−1]": 4.4}, "electron_density_of_states_mass_mₑ": 1.3, "effective_density_of_conduction_states_at_300_K_per_cm3": 3.6e+19, "conduction_bottom_at": "near k = (0.01, 0.42, 0.49)", "distance_to_the_next_conduction_band_eV": 0.57, "hole_mass_mₑ": 1.8, "hole_masses_by_direction_mₑ": {"along b": 1.1, "at 5° from c": 2.3, "at 5° from the normal to the bc plane": 3.1}, "hole_density_of_states_mass_mₑ": 5.1, "effective_density_of_valence_states_at_300_K_per_cm3": 2.9e+20, "valence_top_at": "near k = (0.35, 0, 0.15)", "distance_to_the_next_valence_band_eV": 0.0}, "ground_state": {"method": "r²SCAN+rVV10", "program": "dft", "energy_above_hull_meV_per_atom": 54, "magnetic_order": "none"}, "notes_on_the_results": {"notes": ["A check of the slopes at some points suggests that the interpolation makes the holes about 7% too light."]}, "run_times": {"this_property": ["r²SCAN+rVV10 single point with band energies, 6 runs (11 atoms, 36 k-points): from 6 s (bands at 52 k-points) to 15 s (bands at 320 k-points) on 16 vCPUs, summing to 57 s.", "r²SCAN+rVV10 single point with band energies (11 atoms, 36 k-points, bands at 2 k-points): 5 s on 4 vCPUs (AMD EPYC).", "BoltzTraP2, band interpolation and Boltzmann transport (11 atoms, 5 bands, 806 irreducible k-points): 23 s on 4 vCPUs (Intel Xeon).", "Together these used 17 vCPU-minutes."]}}